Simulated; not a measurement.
{"formula": "Cu2CdSiTeSe3", "space_group": "Cm", "property": "point defect", "of": {"defect": "Tb on Cd's site"}, "method": {"name": "r²SCAN supercell at one k-point, searched from several starting structures in PBEsol, corrected for its size, and set against HSE06's band edges, with the 4f electrons of Tb held in the core, as many as Tb³⁺ has", "program": "VASP 6.6.1, with our DFT code for the band edges and the permittivity, and pydefect 0.10.1 for the correction", "known_error": "This sort of defect wasn't checked systematically, but donors' levels deeper than 0.1 eV were 0.4 eV from measured ones on average, and anion vacancies' 0.6 eV; any level at which the 4f shell of Tb gains or loses an electron is missing, and so is any charge that needs one; formation energies were 0.5 eV off for Schottky and Frenkel pairs, nearly all in halides, and a like calculation of neutral oxygen vacancies was 0.8 eV off."}, "notes": ["Charges from +1 to −1 were calculated, in a supercell of 48 atoms whose images lie 10.7 Å apart. There, at one mean-value k-point, away from Γ, VASP relaxed eleven defect structures with PBEsol, and then, with r²SCAN, the best at each charge that the defect held. A relaxation stops, often at its first step in the second functional, once it is predicted to gain under 4 meV more in the first or 8 meV in the second, and that gain is counted. One that runs out of steps may have up to 50 meV left. The size correction (after Kumagai and Oba) uses a static permittivity of 11.2 to 12.0 by axis.", "The 4f electrons of Tb are held in the core, so any band edge, level or trapping that they would bring is left out.", "Only the nearest neighbours are listed, so longer bonds may be left out.", "The remaining notes are on the crystal's structure and ground state.", "r²SCAN puts Cu's and Ag's filled d levels too high, so such a compound's gap is typically 0.6 to 1.1 eV too narrow, and can close."], "values": {"host_band_gap_eV": 1.37, "stable_charges": [1, 0], "transition_levels": [{"charges": "+1/0", "above_valence_band_eV": 1.36, "below_conduction_band_eV": 0.01, "kind": "shallow donor"}], "formation_energy_with_fermi_level_at_valence_band_top_eV": {"+1": 0.58, "0": 1.94, "-1": 3.87}, "formation_energy_with_fermi_level_in_mid_gap_eV": 1.27, "growth_for_these_energies": {"favours_the_defect": "most", "chemical_potentials_from_elements_at_0_K_eV": {"Tb": -4.63, "Cd": -0.95}, "in_equilibrium_with": ["the phases into which the crystal would decompose, in its place", "solid CdTe from the Materials Project", "solid Cu₄Si from our own calculations", "solid Cu₃SiSe₄ from OQMD", "solid SiSe₂ (structure by analogy)", "solid Cu₇Te₄ from OQMD", "solid Tb₃CuSiSe₇ from the Materials Project"]}}, "structure": {"cell": {"a": 8.287, "b": 8.237, "c": 6.878, "beta": 126.03}, "sites": [["Cu", "4b", 0, 0.2373, 0], ["Cd", "2a", 0.4943, 0, 0.4776], ["Si", "2a", 0.9767, 0, 0.4798], ["Te", "2a", 0.3524, 0, 0.7599], ["Se", "2a", 0.8913, 0, 0.7448], ["Se", "4b", 0.3576, 0.2779, 0.2237]], "relaxed_in": "r²SCAN", "starting_structure": "a calculated one from the Open Quantum Materials Database"}, "ground_state": {"method": "r²SCAN", "program": "our DFT code", "energy_above_hull_meV_per_atom": 21, "magnetic_order": "none"}, "notes_on_the_results": {"notes": ["Aligned by the mean electrostatic potential, HSE06's valence-band top lies 0.56 eV below r²SCAN's, and its conduction-band bottom 0.12 eV above r²SCAN's, whose gap is 0.69 eV with the supercell's settings. These values leave out spin–orbit coupling, which narrows the ground state's gap by 0.06 eV. Unless it is said below, a deep level stays put while those edges move, so its depth changes by that edge's shift.", "The level (+1/0) is shallow: no deeper state of its electron was found by a search that began in PBEsol, and a hydrogen-like model with a calculated band mass of 0.13 free-electron masses binds it by roughly 0.013 eV. No negative state was found to be stable in the gap (though the crossing (+1/−1) lies only 0.27 eV inside the conduction band).", "At a charge of +1, it has 3 Se at 2.73 to 2.79 Å, 2 Te at 3.19 to 3.43 Å and 2 Cu at 3.21 Å, where Cd had 3 Se at 2.66 to 2.69 Å and 1 Te at 2.80 Å, and lies 0.9 Å off the site.", "At a charge of −1 it or the atoms near it can rearrange, but the best such structure that was found misses being stable by 0.56 eV where it comes nearest: it has 4 Se at 2.74 to 3.12 Å, 2 Te at 2.99 to 3.20 Å and 4 Cu at 3.21 to 3.32 Å, where Cd had 3 Se at 2.66 to 2.69 Å and 1 Te at 2.80 Å, and lies 1.3 Å off the site.", "These energies put the crystal 21 meV per atom above its competing phases of other formulas, which is within the functional's error, so it is taken as level with them, which narrows the chemical potentials' range or fixes them."]}, "run_times": {"this_property": ["Our DFT code, r²SCAN single point (8 atoms, 60 k-points): 6 s on 4 vCPUs (AMD EPYC 9R45).", "Our DFT code, HSE06 single point with band energies (8 atoms, 75 k-points, bands at 3 k-points): 87 s on 16 vCPUs (Intel Xeon 6975P-C).", "Our DFT code, r²SCAN single point with band energies (8 atoms, 5×5×5 k-mesh, bands at 4 k-points): 13 s on 4 vCPUs (Intel Xeon 6975P-C).", "Our DFT code, r²SCAN DFPT Γ-point phonons, permittivity and Born charges with their ground state (8 atoms, 200 k-points, further k-points of its own for the field's response): 3.0 min on 16 vCPUs (AMD EPYC).", "pydefect, finite-size charge corrections, 10 runs: 2 to 3 s each on 4 vCPUs (AMD EPYC), summing to 29 s.", "Its runs, timed or not, include those on the perfect crystal, and any on an element, but not those behind its hull of competing phases."]}}